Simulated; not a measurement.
{"formula": "C10H10N2O3", "space_group": "P-1", "property": "band gap under pressure", "method": {"name": "r²SCAN+rVV10, from cells of slightly less and more volume with the shape and atoms relaxed, at 0 K", "program": "dft", "known_error": "In our tests of r²SCAN on nine mostly stiff crystals without moments, the gap's dE/d ln V was on average 1.0 eV from the measured one and its dE/dP 7 meV per GPa, though a soft crystal's error per GPa can be many times that."}, "notes": ["Its molecules, chains or layers are only weakly bound to one another, so the modulus, and any slope per GPa, is rough.", "The remaining notes are on the crystal's structure and ground state.", "In a crystal of molecules, the gap in r²SCAN+rVV10 was typically 35 to 45% narrower than by G₀W₀ in our tests."], "structure": {"cell": {"a": 7.445, "b": 7.213, "c": 8.632, "alpha": 65.92, "beta": 86.34, "gamma": 83.4}, "sites": [["C", "2i", 0.0099, 0.2261, 0.1986], ["C", "2i", 0.1044, 0.2054, 0.058], ["C", "2i", 0.107, 0.185, 0.3455], ["C", "2i", 0.1622, 0.6896, 0.1033], ["C", "2i", 0.1801, 0.7055, 0.817], ["C", "2i", 0.2483, 0.6454, 0.2712], ["C", "2i", 0.2614, 0.6679, 0.9712], ["C", "2i", 0.2889, 0.1211, 0.3534], ["C", "2i", 0.29, 0.1398, 0.0677], ["C", "2i", 0.3797, 0.0961, 0.215], ["H", "2i", 0.0396, 0.2043, 0.4537], ["H", "2i", 0.0911, 0.2481, 0.8064], ["H", "2i", 0.2109, 0.388, 0.5604], ["H", "2i", 0.2198, 0.6909, 0.5829], ["H", "2i", 0.3602, 0.0927, 0.4674], ["H", "2i", 0.3597, 0.1263, 0.9582], ["H", "2i", 0.3864, 0.312, 0.6619], ["H", "2i", 0.4042, 0.6205, 0.9892], ["H", "2i", 0.404, 0.6064, 0.7133], ["H", "2i", 0.5223, 0.0424, 0.2244], ["O", "2i", 0.1418, 0.6508, 0.3883], ["O", "2i", 0.2694, 0.2691, 0.6516], ["O", "2i", 0.4167, 0.606, 0.277], ["N", "2i", 0.0155, 0.2503, 0.911], ["N", "2i", 0.2765, 0.6788, 0.6915]], "relaxed_in": "r²SCAN+rVV10", "starting_structure": "a measured one from the Crystallography Open Database"}, "values": {"gap_slope_with_pressure_meV_per_GPa": -113, "gap_slope_with_log_volume_eV": 1.99, "least_direct_gap_slope_with_log_volume_eV": 1.74, "hydrostatic_bulk_modulus_GPa": 17.7}, "ground_state": {"method": "r²SCAN+rVV10", "program": "dft", "energy_above_hull_meV_per_atom": 137, "band_gap_eV": 2.39, "magnetic_order": "none"}, "notes_on_the_results": {"notes": ["With 2% less and more volume (steps of 0.02 in ln V), and the shape and atoms relaxed, the pressure changes by +0.39 and −0.32 GPa, which is a bulk modulus of 17.7 GPa. Each 1% of volume changes a by 0.14%, b by 0.74% and c by 0.06%, and the angles too.", "The r²SCAN+rVV10 gap changes by −40 meV when squeezed and by +40 meV when stretched, so dE/d ln V is 1.99 eV and dE/dP is −112.6 meV per GPa.", "The least direct gap changes by −35 meV when squeezed and by +35 meV when stretched, so its dE/d ln V is 1.74 eV and its dE/dP is −98.1 meV per GPa.", "The remaining notes are on the crystal's structure and ground state.", "Its volume ends 7% smaller than in the measured structure from which it began. The calculation leaves out thermal and zero-point expansion."]}, "run_times": {"this_property": ["r²SCAN+rVV10 relaxation in a fixed cell, 11 runs (50 atoms, 120 k-points): from 23 s (4 steps) to 3.8 min (7 steps) on 16 vCPUs, summing to 12 min.", "r²SCAN+rVV10 single point with band energies, 3 runs (50 atoms, 24 k-points, bands at 50 k-points): 8 s each on 16 vCPUs (AMD EPYC), summing to 24 s.", "Together these used 3.3 vCPU-hours."]}}